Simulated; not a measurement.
{"formula": "Fe4TeSe3", "space_group": "Amm2", "property": "altermagnetism and spin splitting", "method": {"name": "r²SCAN+rVV10", "program": "dft", "known_error": "Its classing of a given order agreed with a second analysis for all 137 antiferromagnets in our tests, so it is as sure as the calculated order and structure."}, "notes": ["The values leave out spin–orbit coupling.", "The remaining notes are on the crystal's structure and ground state.", "In square sheets of Fe in tetrahedra, r²SCAN gives moments that are too large, and often a gap. Real crystals with such sheets are mostly metals, with smaller moments or, as in FeSe and LiFeAs, no magnetic order.", "r²SCAN+rVV10 can choose the wrong magnetic order, or give one to a crystal that really has none."], "caution": "The crystal's structure or ground state is in some doubt; see the notes after the results.", "values": {"is_altermagnet": false, "largest_spin_moment_within_a_sphere_μB": 3.05}, "structure": {"cell": {"a": 3.939, "b": 7.865, "c": 11.463}, "sites": [["Fe", "2a", 0, 0, -0.0022], ["Fe", "2a", 0, 0, 0.5], ["Fe", "4e", 0.5, 0.2519, 0.4993], ["Te", "2b", 0.5, 0, 0.3523], ["Se", "2b", 0.5, 0, 0.8735], ["Se", "4d", 0, 0.2496, 0.6232]], "relaxed_in": "r²SCAN+rVV10", "starting_structure": "a calculated one from the Materials Project"}, "ground_state": {"method": "r²SCAN+rVV10", "program": "dft", "energy_above_hull_meV_per_atom": 3, "magnetic_order": "antiferromagnetic"}, "notes_on_the_results": {"notes": ["In the calculated order, spins are opposed in half of the Fe1–Fe3 pairs at 2.77 Å and in half of the Fe2–Fe3 pairs at 2.79 Å. An element's sites are numbered as they come in the structure. The real crystal's pattern can be another.", "It isn't an altermagnet, since a translation takes one spin's atoms to the other's, which makes the two spins' bands the same at every k-point. None of the orders that were searched is one.", "The remaining notes are on the crystal's structure and ground state.", "In its magnetic order, a distortion strains the crystal by up to 2.8% and shifts atoms by up to 0.02 Å, which is averaged out in the structure that is given."]}}